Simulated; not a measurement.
{"formula": "AuSbO4", "space_group": "C2/c", "property": "Bader charges", "method": {"name": "r²SCAN, with Bader's analysis of the density", "program": "our DFT code", "known_error": "In our tests on over 100 crystals, our DFT code's and VASP's mean charges of an element differed by 0.01 e in the median, and by about 0.3 e at most, in perchlorates, where our DFT code's match a calculation with all the electrons."}, "notes": ["Sites are numbered by element in the order of the structure's list, and are given only where an element's atoms differ by 0.05 e or more.", "A Bader charge is not an oxidation state: in a salt it's usually smaller, and in an alloy it also counts how the atoms share the space.", "Our own script averages the atoms' charges, and gives any maximum of the density on a bond between two like atoms of a non-metal or metalloid to those atoms.", "The values leave out spin–orbit coupling.", "The remaining notes are on the crystal's structure and ground state.", "In our tests on compounds of Rh, Ir, Pd, Pt or Au with oxygen or a halogen, the gap in r²SCAN was typically 30 to 50% narrower than HSE06's, which may itself be too wide."], "caution": "The crystal's structure or ground state is in some doubt; see the notes after the results.", "structure": {"cell": {"a": 8.678, "b": 7.052, "c": 6.515, "beta": 93.8}, "sites": [["Au", "4c", 0.25, 0.25, 0], ["Sb", "4e", 0, 0.5138, 0.25], ["O", "8f", 0.0272, 0.3163, 0.0291], ["O", "8f", 0.2172, 0.4324, 0.7689]], "relaxed_in": "r²SCAN", "starting_structure": "a guess, made by putting other elements into another crystal's structure, and relaxing or resizing it with learned potentials"}, "values": {"mean_charges_e": {"Au": 1.27, "Sb": 2.91, "O": -1.04}, "charges_of_unlike_sites_e": {"O1": -1.09, "O2": -1.0}, "mean_basin_volumes_Å3": {"Au": 18.8, "Sb": 10.4, "O": 15.6}}, "ground_state": {"method": "r²SCAN", "program": "our DFT code", "energy_above_hull_meV_per_atom": 88, "magnetic_order": "none"}, "notes_on_the_results": {"notes": ["The basins leave out 8% of the cell, where the density is under 0.001 electrons per bohr³.", "The remaining notes are on the crystal's structure and ground state.", "Another structure of this formula, one from Alexandria in space group Cmmm, lies 45 meV per atom below the crystal."]}, "run_times": {"this_property": ["Our DFT code, r²SCAN single point with Bader charges (12 atoms, 192 k-points): 42 s on 4 vCPUs (Intel Xeon)."]}}